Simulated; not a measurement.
{"material": "amorphous C₄₃H₃₂Si₁₅B₁₀ at 2.327 g/cm³", "nominal_atomic_percent": {"B": 10.0, "C": 43.0, "H": 32.0, "Si": 15.0}, "how_its_cells_were_made": "Learned potentials (NEPs) cooled 6 melts of about 129 atoms (starting temperature 3900 to 4000 K) at 8.5 to 140 K/ps, at the stated density. Of several coolings of each, the amorphous one of lowest energy was annealed by the learned potential PET-MAD. The amorphous ones were 6 from the NEP fitted to PBEsol. VASP, in r²SCAN+rVV10 without spin, then relaxed each glass's atoms at 0 K. Springs hindered gas molecules from forming while it was hot. The density is an input. So fast a quench leaves far more dangling bonds than a real film has, and the composition may really crystallise or unmix.", "cells": 6, "density": {"method": "It's an input.", "g_per_cm3": 2.33}, "pressure": {"method": "The static pressure at that density, in r²SCAN+rVV10 by our DFT code.", "known_error": "It was within 1.5 GPa of VASP's in 19 films. It depends on the quench, and isn't a prediction of a deposited film's stress.", "gpa": 7.2}, "thermal_conductivity": {"method": "Calculated by the harmonic theory of Allen and Feldman, in r²SCAN+rVV10 without spin, by our plane-wave PAW DFT code. That relaxed each cell's atoms again at its volume, to 0.003 eV/Å, and found its force constants by perturbation theory, at 500 eV and the k-point (¼, ¼, ¼). They were interpolated to 4×4×4 wavevectors, with the long-ranged forces of the Born charges. Those forces are left out in cell 2, where the filled and empty levels at that k-point, which may be a defect's, lie within 0.5 eV, and the levels there are smeared by 0.05 eV. A mode's diffusivity sums its couplings to the others by the heat flux, and we gave that sum's delta function a Gaussian's standard deviation of 2 to 2.2 meV, which is four spacings of the lower half of the modes. The modes have Bose–Einstein statistics, and the structure is frozen at every temperature. Anharmonicity, the long free paths of sound waves, any electrons' heat and a film's interfaces are left out.", "known_error": "It failed its check, and can read far too low. For 17 films of silicon nitride, silicon and carbon at room temperature, it gave a median 0.7 of the measured value, and 0.4 to 1.0 for eight in ten. It told them apart no better than one constant does. Hydrogenated silicon came out at a third of the measured value, and a bulk diamond-like carbon at under a tenth. Three carbon films read 0.8 to 1.5 at room temperature, and 0.4 to 0.9 at 100 K.", "numerical_tests": "In tests on ten networks' cells, more k-points moved the value at 300 K by 1% or less, and the Born charges' forces by up to 3%. Twice the atoms raised silicon's by 11%. VASP's force constants, with our own sum, agreed within about 1% in one cell.", "cautions": ["Some of these results are doubtful; see the notes after them."], "at_300_k_w_per_m_k": 1.01, "its_standard_error_over_the_cells": 0.008, "by_cell_at_300_k_w_per_m_k": {"1": 1.03, "2": 1.02, "3": 1.0, "4": 0.997, "5": 1.01, "6": 0.98}, "thermal_diffusivity_at_300_k_mm2_per_s": 0.487, "by_temperature_w_per_m_k": {"100 K": 0.383, "150 K": 0.607, "200 K": 0.778, "250 K": 0.908, "300 K": 1.01, "400 K": 1.14, "500 K": 1.22, "600 K": 1.27}, "notes_on_the_results": {"cautions": ["In every cell, halving or doubling the Gaussian changes the value at 100 K by 17 to 21%."]}}, "minimum_thermal_conductivity": {"method": "Cahill and Pohl's formula, for comparison, with the speeds of sound from Voigt's averages of VASP's r²SCAN+rVV10 elastic constants. For those a learned potential proposed how the ions follow a strain.", "known_error": "For 17 films, the value at 300 K was a median 0.75 of the measured one, and 0.55 to 1.5 for eight in ten. It told them apart no better than one constant does.", "longitudinal_and_transverse_speeds_km_per_s": [10.1, 5.78], "at_300_k_w_per_m_k": 1.8, "at_high_temperature_w_per_m_k": 3.1}, "thermodynamics": {"method": "Our harmonic sums over the same r²SCAN+rVV10 modes of our DFT code, at constant volume.", "known_error": "They weren't checked against measurements. They leave out anharmonicity, expansion, the glass transition and the configurational entropy.", "heat_capacity_j_per_g_k": {"100 K": 0.17, "150 K": 0.345, "200 K": 0.531, "250 K": 0.715, "300 K": 0.888, "400 K": 1.18, "500 K": 1.4, "600 K": 1.56}, "vibrational_entropy_at_300_k_j_per_k_and_mole_of_atoms": 6.29, "zero_point_energy_mev_per_atom": 186.0}, "vibrations": {"method": "Our sums over the same harmonic r²SCAN+rVV10 modes and Allen–Feldman diffusivities of our DFT code, with the cells pooled. A participation ratio is 1 where all atoms share a mode's energy equally.", "known_error": "They weren't checked against measurements. In four cells of various glasses, VASP's wavenumbers agreed within about 5 cm⁻¹ (root mean square). So small a cell describes the lowest band poorly, and overstates a localised mode's participation ratio.", "columns": ["per cent of the modes", "their mean diffusivity in mm²/s", "per cent of the conductivity at 300 K", "their mean participation ratio at Γ", "per cent of the infrared intensity at Γ, by the Born charges of cells 1, 3, 4, 5 and 6"], "by_wavenumber_per_cm": {"0 to 200": [4.0, 1.384, 28.6, 0.3, 0.4], "200 to 400": [14.6, 0.658, 43.3, 0.33, 3.4], "400 to 600": [13.7, 0.366, 17.4, 0.34, 8.6], "600 to 800": [15.4, 0.197, 7.0, 0.3, 20.3], "800 to 1000": [16.4, 0.119, 2.7, 0.22, 29.2], "1000 to 1200": [14.2, 0.074, 0.9, 0.16, 19.0], "1200 to 1400": [8.3, 0.026, 0.1, 0.06, 9.5], "1400 to 1600": [2.6, 0.011, 0.0, 0.03, 1.6], "1600 to 1800": [0.1, 0.005, 0.0, 0.02, 1.0], "1800 to 2000": [0.1, 0.005, 0.0, 0.01, 1.2], "2000 to 2200": [0.1, 0.001, 0.0, 0.01, 0.6], "2200 to 2400": [0.3, 0.0, 0.0, 0.01, 0.5], "2400 to 2600": [0.1, 0.0, 0.0, 0.01, 0.5], "2600 to 2800": [0.2, 0.0, 0.0, 0.01, 0.3], "2800 to 3000": [2.2, 0.001, 0.0, 0.01, 1.3], "3000 to 3200": [6.9, 0.002, 0.0, 0.01, 2.2], "3200 to 3400": [0.9, 0.0, 0.0, 0.01, 0.2]}}, "dielectric_response": {"method": "Perturbation theory in r²SCAN+rVV10 by our DFT code, on a shifted 2×2×2 mesh, with the ions' part from the harmonic modes at Γ. One soft mode can dominate that part in a cell, so these are medians over cells 1, 3, 4, 5 and 6.", "known_error": "These weren't checked against measurements, and defect levels in a quenched cell's gap can inflate them. In 16 cells the electronic constant was a median 7% above that of a method in VASP, and the static one 11%.", "electronic_dielectric_constant": 5.81, "static_dielectric_constant": 7.83, "mean_born_charges_e": {"B": 1.34, "C": -1.15, "H": -0.02, "Si": 2.44}}, "run_times": ["r²SCAN+rVV10 relaxation, perturbation theory with a field and Allen–Feldman sums in our DFT code, 5 runs (128 to 133 atoms): 645 to 758 s each on 16 vCPUs (AMD EPYC).", "r²SCAN+rVV10 relaxation, perturbation theory and Allen–Feldman sums in our DFT code (128 atoms): 539 s on 16 vCPUs (AMD EPYC)."]}